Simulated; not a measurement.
{"formula": "Y5Si3C", "space_group": "P6_3/mcm", "property": "electron–phonon coupling and superconductivity", "method": {"name": "An attempt at harmonic phonons and their coupling to the electrons by linear response in r²SCAN, without spin–orbit coupling", "program": "dft", "known_error": "In our tests, several metals that have been made had an imaginary phonon in PBEsol, and of the 48 that didn't, three had one in r²SCAN."}, "structure": {"cell": {"a": 8.448, "c": 6.476}, "sites": [["Y", "4d", "1/3", "2/3", 0], ["Y", "6g", 0.2217, 0, 0.25], ["Si", "6g", 0.5888, 0, 0.25], ["C", "2b", 0, 0, 0]], "relaxed_in": "r²SCAN", "starting_structure": "a calculated one from the Materials Project"}, "values": {"electron_phonon_coupling_lambda": null, "superconducting_temperature_K": null}, "ground_state": {"method": "r²SCAN", "program": "dft", "energy_above_hull_meV_per_atom": 48, "magnetic_order": "none"}, "notes_on_the_results": {"notes": ["No value is given. In r²SCAN it has an imaginary harmonic phonon, of 6.3i meV at q = (0.5, 0, 0) in the reciprocal axes of the cell that is given. The crystal may distort, or be held by its atoms' own motion, or the functional may be wrong. In that phonon, Si has 57% of the atoms' mean square displacement and Y 43%. That displacement is 65% along c and 35% in the plane of a and b. Of the mean square motion between Si and its nearest neighbours (Y), nearly all is across the bonds."]}, "run_times": {"this_property": ["r²SCAN single point (18 atoms, 36 k-points): 9 s on 4 vCPUs (AMD EPYC).", "r²SCAN single point (18 atoms, 288 k-points): 11 s on 16 vCPUs (AMD EPYC).", "r²SCAN relaxation (18 atoms, 150 k-points, 3 steps): 10 s on 16 vCPUs (Intel Xeon).", "r²SCAN DFPT electron–phonon coupling with its ground state, Boltzmann resistivity and Eliashberg equations, stopped early after an imaginary phonon (18 atoms, 6×6×6 k-mesh, 2×2×2 q-mesh): 8.8 min on 60 vCPUs (Intel Xeon).", "Together these used 9.0 vCPU-hours."]}}